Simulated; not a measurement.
{"formula": "LiV3O8", "space_group": "P2_1/m", "property": "relaxed structure and ground state", "method": {"name": "B3LYP", "program": "dft", "in_general": "The crystal is relaxed with density functional theory in a plane-wave PAW code, using B3LYP, a hybrid functional that was fitted to molecules, with a fifth of exact exchange, with spin. DFT starts from a learned potential's guess (PET-MAD or PET-OMat) where that lies near the starting structure, and from the starting structure too where the guess goes far. A few collinear magnetic orders are tried wherever a moment survives, and the relaxation keeps the starting symmetry unless such an order lowers it. All this is at 0 K, for perfectly ordered crystals, without zero-point energy, spin–orbit coupling, a Hubbard U or long-range dispersion forces. Here r²SCAN relaxes each crystal first and searches its magnetic orders. B3LYP then relaxes it again on a coarser k-mesh, and its energy is corrected to the usual mesh by the change that r²SCAN shows between the two. In HSE06, where we tested it, that leaves an error of about 2 meV per atom in an insulator, and up to 20 in a metal. Where both functionals give a crystal no moments and a gap of over 0.15 eV, and r²SCAN shows that the coarser mesh displaces its structure, that is corrected in the same way."}, "values": {"volume_Å3_per_atom": 11.71, "density_g_per_cm3": 3.4, "band_gap_eV": 3.25, "least_direct_gap_eV": 3.63, "magnetic_order": "none"}, "structure": {"cell": {"a": 6.867, "b": 3.56, "c": 11.893, "beta": 104.95}, "sites": [["Li", "2e", 0.1748, 0.25, 0.1803], ["V", "2e", 0.6936, 0.25, 0.0362], ["V", "2e", 0.7291, 0.25, 0.3106], ["V", "2e", 0.8752, 0.25, 0.584], ["O", "2e", 0.0502, 0.25, 0.4252], ["O", "2e", 0.1832, 0.25, 0.6754], ["O", "2e", 0.3949, 0.25, 0.9627], ["O", "2e", 0.506, 0.25, 0.2306], ["O", "2e", 0.6807, 0.25, 0.4551], ["O", "2e", 0.7736, 0.25, 0.69], ["O", "2e", 0.8174, 0.25, 0.9385], ["O", "2e", 0.8614, 0.25, 0.1702]], "relaxed_in": "B3LYP", "starting_structure": "a calculated one from the Materials Project", "before_relaxation": {"space_group": "P2_1/m", "cell": {"a": 6.658, "b": 3.557, "c": 11.718, "beta": 104.44}, "sites": [["Li", "2e", 0.1839, 0.25, 0.1822], ["V", "2e", 0.6966, 0.25, 0.0385], ["V", "2e", 0.7292, 0.25, 0.307], ["V", "2e", 0.8699, 0.25, 0.5809], ["O", "2e", 0.0508, 0.25, 0.4286], ["O", "2e", 0.1827, 0.25, 0.6751], ["O", "2e", 0.3929, 0.25, 0.9582], ["O", "2e", 0.5001, 0.25, 0.2186], ["O", "2e", 0.6666, 0.25, 0.4515], ["O", "2e", 0.764, 0.25, 0.691], ["O", "2e", 0.8253, 0.25, 0.9375], ["O", "2e", 0.8752, 0.25, 0.1745]]}}, "notes_on_the_results": {"notes": ["Relaxed LiV₃O₈: space group P2_1/m, 24 atoms in the primitive cell, 11.71 Å³ per atom, 3.40 g/cm³", "Neighbours: Li has 6 O at 2.12 to 2.32 Å [LiO₆ octahedron, angles 78 to 103°]. V1 has 5 O at 1.61 to 2.01 Å [distorted VO₅ square pyramid]. V2 has 6 O (1 at 1.58 and 5 at 1.83 to 2.27 Å) [VO₆ octahedron, uneven bonds, angles 73 to 107°]. V3 has 6 O (4 at 1.59 to 1.86, 1 at 2.11 and 1 at 2.49 Å) [VO₆ octahedron, uneven bonds, angles 75 to 108°]. O1 has 4 V (2 at 1.86, 1 at 2.27 and 1 at 2.49 Å, the nearest two 146° apart). O2 has 3 V (2 at 1.87 and 1 at 2.11 Å, the nearest two 144° apart). O3 has 3 V (2 at 1.88 and 1 at 2.01 Å). O4 has 1 V at 1.58 Å and 1 Li at 2.20 Å. O5 has 2 V at 1.75 and 1.83 Å (123° apart). O6 and O7 have 1 V at 1.59 to 1.61 Å and 2 Li at 2.28 to 2.32 Å. O8 has 2 V at 1.71 and 2.10 Å and 1 Li at 2.12 Å. The shortest V–V distance is 3.13 Å, Li–V 3.31 Å and Li–Li 3.56 Å.", "Formation energy: −2.535 eV per atom, from bcc Li (space group Im-3m), bcc V (space group Im-3m) and O₂ molecules.", "Magnetism: no moments.", "r²SCAN had relaxed the crystal to 11.22 Å³ per atom.", "Band gap (B3LYP): 3.25 eV, indirect, from a point near k = (0.5, 0.46, −0.5) to the zone-boundary point k = (0.5, 0, 0). The least direct gap is 3.63 eV, at the zone-boundary point k = (0.5, 0, −0.5). On this structure r²SCAN's gap is 1.87 eV, and its least direct gap is 2.26 eV. Here k is in the reciprocal axes of the conventional cell."]}, "run_times": {"this_calculation": ["The learned potential PET-OMat, first guess at the structure, which DFT may not use (24 atoms): 15 s on 4 vCPUs (AMD EPYC).", "r²SCAN single point, 3 runs (24 atoms): from 7 s (40 k-points, spin-polarised) to 9 s (144 k-points) on 16 vCPUs, summing to 24 s.", "r²SCAN single point (24 atoms, 18 k-points): 8 s on 4 vCPUs (AMD EPYC).", "r²SCAN relaxation (24 atoms, 40 k-points, 10 steps): 10 s on 16 vCPUs (AMD EPYC).", "B3LYP relaxation (24 atoms, 18 k-points, 10 steps): 1.7 min on 16 vCPUs (Intel Xeon).", "r²SCAN single point with band energies, 2 runs (24 atoms, 40 k-points): 10 s (bands at 41 k-points) and 14 s (bands at 93 k-points) on 16 vCPUs (Intel Xeon).", "r²SCAN single point with band energies (24 atoms, 40 k-points, bands at 16 k-points): 14 s on 4 vCPUs (AMD EPYC).", "B3LYP single point with band energies (24 atoms, 40 k-points, bands at 4 k-points): 65 s on 16 vCPUs (Intel Xeon).", "Together these used 62 vCPU-minutes."]}}